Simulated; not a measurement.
{"formula": "Co2SiO4", "space_group": "Fd-3m", "property": "magnetic ground state among collinear orders", "method": {"name": "r²SCAN+U (U = 2.3 eV on Co)", "program": "dft", "known_error": "On oxides and halides with a U in our tests, it told rightly whether a magnet has a net moment or is an antiferromagnet in 158 of 184, missed measured ordered moments by 0.3 μB on average, and gave an order to 10 of 11 that really have none. Its competing phases and elements may have used one too. Put on one zero, their energies agreed within 0.13 meV per atom in nine of ten, but about one magnetic run in fifty ended in another state."}, "notes": ["The moments are spins alone, and a site's is that within a sphere whose radius is about 0.4 of its atom's shortest bond.", "In our tests on oxides, the gap in r²SCAN with a U missed measured ones by 0.5 eV on average, and was about as often too wide as too narrow."], "caution": "Some of these results are doubtful; see the notes after them.", "values": {"magnetic_order": "ferromagnetic", "kind_of_order_is_decided_in_this_method": false, "net_moment_μB_per_formula_unit": 6.0, "magnetisation_T": 1.03, "site_moments_μB": {"Co": 2.62, "O": 0.1}, "list_of_orders": [{"order": "parallel spins", "energy_meV_per_magnetic_atom": 0}, {"order": "spins opposed in 1/4 of the Co–Co pairs at 2.88 Å and half at 5.76 Å", "energy_meV_per_magnetic_atom": 0.4}, {"order": "spins opposed in 1/3 of the Co–Co pairs at 2.88 Å and 2/3 at 5.76 Å", "energy_meV_per_magnetic_atom": 3.2}, {"order": "spins opposed in half of the Co–Co pairs at 2.88 Å and 2/3 at 5.76 Å", "energy_meV_per_magnetic_atom": 8.3}]}, "measured": ["Measured on Co2SiO4 (olivine, Pnma): ordered moment 3.37 μB (single crystal, for Co, 2.5 K, Co2 site (x,1/4,z), total moment, single-crystal neutron diffraction).", "Measured on Co2SiO4 (Pnma): ordered moment 3.35 μB (single crystal, for Co, Co2 site (4c), neutron diffraction).", "Measured on Co2SiO4 (orthorhombic, Pnma): ordered moment 3.3 μB (for Co, 4.2 K)."], "structure": {"origin_choice": 2, "cell": {"a": 8.152}, "sites": [["Co", "16c", 0, 0, 0], ["Si", "8b", 0.375, 0.375, 0.375], ["O", "32e", 0.2578, 0.2578, 0.2578]], "relaxed_in": "r²SCAN+U (U = 2.3 eV on Co)", "starting_structure": "a calculated one from the Materials Project"}, "ground_state": {"method": "r²SCAN+U", "program": "dft", "energy_above_hull_meV_per_atom": 25}, "notes_on_the_results": {"notes": ["By their coarse meshes of k-points, the list's energies can be several meV off.", "The crystal lies 25 meV per atom above another structure of this formula, one from the Materials Project in space group Pnma.", "The magnetic order is undecided, since the lowest states are too close to rank with confidence. One of them has opposed spins and no net moment, and the values are for another.", "This is the lowest state found from 11 collinear starts. The list's distances and energies, per Co, are from rougher runs with fewer k-points, on the structure relaxed from parallel spins. With the two compared states relaxed and with the full k-points, the best other state lies 0.4 meV per Co higher. The gap depends on the order: in r²SCAN+U and on the same k-points, another state, with opposed spins and no net moment, has a gap that is 0.07 eV wider. In the rougher runs, an opposed order at +2.9 meV per Co has a gap in r²SCAN+U that is 0.13 eV wider than parallel spins'. The list leaves out further states, from +8.9 up.", "The electrons with a U may settle in several states, and this is the lowest that a search found in this cell. The orbitals with a U have less symmetry than the starting structure, and the atoms were free to follow. A run that starts from free atoms' orbitals, with high parallel spins, ends instead in a metal. Before DFT's relaxation, which may have begun from a structure that a learned potential had relaxed, that lies 176 meV per atom above the lowest state that a search of the orbitals finds."]}}